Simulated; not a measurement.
{"formula": "SrAg5Zn7", "space_group": "Imm2", "property": "plasma frequency and Fermi velocity", "method": {"name": "r²SCAN", "program": "The DFT code and BoltzTraP2 26.3.1", "known_error": "In our tests on 28 metals, its plasma frequencies missed the measured ones by 13% in the median and were mostly too high, most of all in the magnets Fe and FeSn, at 1.7 and 2.6 times the measured."}, "notes": ["BoltzTraP2 interpolated the bands from 8092 irreducible k-points. The sums over the Fermi surface are at 300 K, without spin–orbit coupling. The plasma frequency is Drude's, unscreened. All electrons are taken to have one mean free path λ, which isn't calculated. Correlations that make electrons heavier are left out."], "structure": {"cell": {"a": 5.484, "b": 9.277, "c": 9.093}, "sites": [["Sr", "2a", 0, 0, 0], ["Ag", "2b", 0, 0.5, 0.2871], ["Ag", "8e", 0.2491, 0.2573, 0.7491], ["Zn", "2a", 0, 0, 0.3612], ["Zn", "2a", 0, 0, 0.6396], ["Zn", "2b", 0, 0.5, 0.7425], ["Zn", "4d", 0, 0.2674, 0.4992], ["Zn", "4d", 0, 0.3602, 0.007]], "relaxed_in": "r²SCAN", "starting_structure": "a calculated one from the Alexandria database"}, "values": {"plasma_frequency_eV": 5.89, "rms_fermi_velocity_1e5_m_per_s": 7.6, "resistivity_times_mean_free_path_1e-16_ohm_m2": 11.8, "lowest_plasma_frequency_eV": 5.7, "highest_plasma_frequency_eV": 5.99, "resistivity_times_mean_free_path_along_best_axis_1e-16_ohm_m2": 11.5, "resistivity_times_mean_free_path_along_worst_axis_1e-16_ohm_m2": 12.3}, "ground_state": {"method": "r²SCAN", "program": "dft", "energy_above_hull_meV_per_atom": 99, "magnetic_order": "none"}, "notes_on_the_results": {"notes": ["The plasma frequency is 5.99 eV along c, 5.97 along a and 5.70 along b, with a root mean square of 5.89. On their own k-mesh, these sums have 0.41 states per eV and atom at the Fermi level.", "The resistivity times λ is 11.5 × 10⁻¹⁶ Ω m² along c, 11.6 along a and 12.3 along b, with a harmonic mean of 11.8."]}, "run_times": {"this_property": ["r²SCAN single point with band energies, 21 runs (13 atoms, 180 k-points): from 29 s (bands at 390 k-points) to 2.6 min (bands at 1,012 k-points) on 16 vCPUs, summing to 20 min.", "BoltzTraP2, band interpolation and Boltzmann transport, 5 runs (13 atoms, 7 bands): from 9 s (59 irreducible k-points) to 68 s (2,699 irreducible k-points) on 4 vCPUs (AMD EPYC), summing to 2.0 min.", "BoltzTraP2, band interpolation and Boltzmann transport (13 atoms, 7 bands, 8,092 irreducible k-points): 3.5 min on 32 vCPUs (Intel Xeon).", "Together these used 7.3 vCPU-hours."]}}